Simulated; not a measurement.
{"material": "amorphous In₈₄Zn₁₆ oxide", "family": "amorphous oxide semiconductors", "design": {"base": "In", "second": "Zn", "second_percent": 16, "third": null, "third_percent": 0, "fourth": null, "fourth_percent": 0}, "nominal_atomic_percent": {"In": 34.71, "O": 58.68, "Zn": 6.61}, "method": "One cell of this glass, which learned potentials quenched from the melt and DFT then relaxed. One cell's values scatter about the glass's. Springs kept the hot anions from pairing. So fast a quench leaves more disorder than a real glass has, and the composition may really crystallise or unmix. VASP then calculated the cells in r²SCAN+rVV10 at one k-point, without spin. A cell counts as relaxed if no force is over 0.15 eV/Å. A learned potential proposes how the ions follow a strain or a field, and directions in which it slides are pinned. That can leave one cell's modulus a fifth too high. The moduli are Voigt's averages, an upper bound. Neighbours are counted within 1.32 times the cation's usual distance to its three nearest anions, and their means are over the cations. The mean bond length averages each kind of bond's median. The formation energy is from the elements' crystals and molecules, whose runs had their own cutoff and k-meshes, with no correction. The electrons' responses are plain r²SCAN's. ε∞ is from our DFT code, by perturbation theory on a 3×3×3 mesh, with the cells as VASP had relaxed them. The ions' part of κ is VASP's, with Born charges from a finite field at one k-point. The spectrum is VASP's, of independent electrons on a 3×3×3 mesh, with the empty bands raised by HSE06's shift. Tauc's line is fitted where α is 30,000 to 200,000 per cm, and no gap is given where it ends well below the cells' lowest transitions. The index is at 633 nm, from our DFT code's ε∞, with that spectrum's dispersion.", "check_against_measurements": {"summary": "Against measurements on dense films and bulk glasses of oxides and oxynitrides, this method's mean error, and its root-mean-square error in a change, were: density 1% low and 5% (45 cases); Young's modulus 18% low and 21% (29 cases); index 1% high and 3% (34 cases); dielectric constant κ 3% low and 37% (76 cases); Tauc gap 13% low and 23% (31 cases, and 1 with no value). Over amorphous materials of all sorts, they were 1% high and 2% for 50 bond lengths, and 1% high and 13% for 53 coordination numbers. No formation energy or thermal conductivity was compared. Those cases had ε∞ from VASP's finite field at one k-point, so the index and κ with our DFT code's ε∞ haven't been compared with measurements.", "properties": {"density": {"bar": "met", "least_change_taken_as_resolved": "12%"}, "Young's modulus": {"bar": "missed, with an error in a change of 21% (23% among films), against a bar of 11% and 64% for predicting no change", "least_change_taken_as_resolved": "26%"}, "refractive index": {"bar": "missed, with an error in a change of 4.1% among films, against a bar of 3.5% and 19% for predicting no change", "least_change_taken_as_resolved": "7%"}, "dielectric constant κ": {"bar": "missed, with an error in a change of 37% (45% among films), against a bar of 15% and 90% for predicting no change", "least_change_taken_as_resolved": "57%"}, "mean bond length": {"bar": "missed, with an error in a change of 2.7% among films, against a bar of 2% and 22% for predicting no change", "least_change_taken_as_resolved": "4%"}, "mean coordination number": {"bar": "missed, with an error in a change of 13% (15% among films), against a bar of 10% and 69% for predicting no change", "least_change_taken_as_resolved": "17%"}}}, "atoms_in_the_cell": {"In": 34, "O": 58, "Zn": 7}, "density_g_per_cm3": 6.752, "youngs_modulus_gpa": 109.275, "mean_coordination": 5.463, "mean_bond_length_angstrom": 2.141, "formation_energy_ev_per_atom": -1.752, "static_dielectric_constant": 15.466, "refractive_index": 2.234, "bulk_modulus_gpa": 105.249, "shear_modulus_gpa": 41.175, "electronic_dielectric_constant": 4.582, "hse06_gap_between_levels_at_gamma_ev": 1.878, "failures": [], "structure_from_the_learned_potential": {"cubic_cell_side_angstrom": 10.944, "positions_angstrom": {"In": [[9.713, 4.359, 10.07], [6.448, 8.79, 6.137], [5.905, 1.273, 7.165], [3.361, 10.444, 6.172], [8.384, 9.848, 8.651], [0.608, 10.043, 8.423], [4.455, 6.444, 6.813], [2.897, 1.197, 9.115], [4.324, 1.281, 1.396], [4.572, 5.768, 3.72], [6.961, 9.668, 0.806], [6.678, 4.146, 6.794], [10.247, 8.868, 0.264], [4.724, 9.481, 9.296], [7.452, 6.606, 1.466], [2.046, 4.011, 8.138], [9.127, 6.693, 7.071], [1.564, 7.084, 8.742], [8.772, 8.835, 3.449], [7.062, 6.744, 9.473], [3.584, 2.965, 4.664], [6.247, 1.001, 4.047], [4.213, 6.841, 0.227], [10.326, 5.187, 2.158], [4.641, 9.108, 3.196], [1.154, 5.209, 5.089], [5.178, 3.977, 9.699], [10.883, 1.412, 10.778], [1.841, 4.2, 0.244], [1.34, 10.526, 3.13], [6.824, 3.552, 1.852], [9.232, 10.905, 5.758], [0.839, 8.385, 5.556], [8.97, 3.16, 4.759]], "O": [[2.832, 4.661, 3.73], [6.68, 8.312, 2.505], [10.063, 1.805, 5.84], [10.694, 4.071, 3.885], [0.967, 8.962, 1.557], [5.783, 5.504, 8.208], [3.242, 10.392, 2.136], [5.361, 10.088, 4.894], [1.787, 3.522, 6.138], [10.585, 9.71, 4.356], [7.117, 2.353, 5.621], [0.003, 3.446, 0.969], [1.345, 2.604, 9.593], [4.94, 4.617, 5.629], [5.092, 7.344, 4.965], [8.097, 10.833, 4.047], [8.132, 7.85, 5.277], [3.833, 7.271, 2.264], [0.046, 0.894, 1.964], [6.042, 5.614, 0.123], [5.941, 2.599, 0.229], [2.511, 9.452, 4.591], [5.158, 2.556, 3.047], [7.699, 7.997, 7.926], [4.948, 8.347, 7.529], [4.395, 0.044, 7.913], [3.006, 8.204, 10.085], [9.965, 9.604, 7.139], [4.474, 1.399, 5.609], [9.134, 2.374, 10.098], [1.872, 1.556, 4.09], [2.664, 2.556, 1.299], [1.053, 5.95, 1.209], [6.9, 10.724, 9.89], [3.852, 2.944, 8.439], [8.181, 2.402, 2.931], [0.669, 5.153, 9.368], [8.341, 7.852, 10.913], [2.594, 5.902, 7.369], [0.105, 6.576, 6.526], [8.566, 5.43, 8.695], [9.082, 6.774, 2.898], [3.455, 5.126, 10.269], [7.356, 10.661, 6.942], [8.93, 9.931, 1.619], [1.132, 6.972, 4.064], [1.753, 0.597, 7.248], [8.31, 4.997, 5.76], [5.748, 8.229, 10.583], [4.052, 0.126, 10.562], [5.894, 0.001, 2.119], [9.852, 10.577, 9.899], [6.521, 5.322, 3.014], [8.558, 4.825, 0.953], [10.916, 8.167, 9.378], [1.944, 8.788, 7.312], [6.617, 2.763, 8.43], [1.444, 10.908, 10.14]], "Zn": [[9.127, 0.763, 2.489], [1.775, 7.323, 2.317], [2.489, 9.756, 0.39], [1.095, 2.526, 2.557], [7.358, 1.704, 10.005], [1.019, 1.746, 5.864], [7.731, 6.187, 4.322]]}}, "structure_relaxed_by_dft": {"cubic_cell_side_angstrom": 10.916, "positions_angstrom": {"In": [[9.687, 4.347, 10.032], [6.443, 8.783, 6.122], [5.885, 1.281, 7.154], [3.363, 10.398, 6.156], [8.365, 9.805, 8.639], [0.609, 10.007, 8.408], [4.445, 6.435, 6.774], [2.895, 1.183, 9.094], [4.312, 1.293, 1.394], [4.561, 5.72, 3.696], [6.931, 9.659, 0.813], [6.665, 4.148, 6.773], [10.226, 8.842, 0.273], [4.725, 9.454, 9.27], [7.428, 6.599, 1.467], [2.064, 3.995, 8.114], [9.107, 6.697, 7.039], [1.555, 7.054, 8.707], [8.766, 8.829, 3.445], [7.049, 6.711, 9.452], [3.56, 2.947, 4.654], [6.234, 1.016, 4.036], [4.194, 6.807, 0.22], [10.297, 5.191, 2.154], [4.624, 9.057, 3.211], [1.148, 5.199, 5.094], [5.175, 3.957, 9.666], [10.857, 1.407, 10.759], [1.828, 4.187, 0.238], [1.353, 10.508, 3.122], [6.809, 3.551, 1.831], [9.211, 10.89, 5.762], [0.831, 8.364, 5.538], [8.946, 3.164, 4.751]], "O": [[2.799, 4.651, 3.731], [6.649, 8.303, 2.5], [10.017, 1.83, 5.882], [10.685, 4.035, 3.865], [0.961, 8.948, 1.569], [5.76, 5.504, 8.185], [3.258, 10.359, 2.137], [5.35, 10.069, 4.885], [1.781, 3.498, 6.122], [10.572, 9.716, 4.35], [7.099, 2.358, 5.605], [10.898, 3.445, 0.961], [1.354, 2.592, 9.571], [4.92, 4.594, 5.611], [5.133, 7.31, 4.921], [8.08, 10.815, 4.048], [8.134, 7.853, 5.268], [3.822, 7.229, 2.255], [0.051, 0.901, 1.963], [6.017, 5.571, 0.131], [5.919, 2.576, 0.225], [2.526, 9.387, 4.569], [5.138, 2.581, 3.04], [7.656, 7.975, 7.906], [4.908, 8.343, 7.481], [4.387, 0.045, 7.899], [2.997, 8.173, 10.046], [9.944, 9.552, 7.115], [4.451, 1.388, 5.601], [9.122, 2.36, 10.029], [1.869, 1.525, 4.095], [2.655, 2.578, 1.335], [1.048, 5.946, 1.187], [6.87, 10.684, 9.858], [3.867, 2.917, 8.395], [8.157, 2.41, 2.925], [0.67, 5.135, 9.331], [8.324, 7.83, 10.876], [2.583, 5.88, 7.309], [0.12, 6.555, 6.535], [8.55, 5.42, 8.656], [9.058, 6.772, 2.888], [3.442, 5.101, 10.21], [7.346, 10.648, 6.94], [8.904, 9.911, 1.611], [1.057, 6.944, 4.036], [1.748, 0.579, 7.239], [8.294, 5.005, 5.739], [5.732, 8.192, 10.562], [4.053, 0.125, 10.543], [5.899, 0.039, 2.111], [9.826, 10.556, 9.879], [6.504, 5.306, 3.0], [8.528, 4.814, 0.944], [10.882, 8.138, 9.357], [1.948, 8.758, 7.292], [6.619, 2.77, 8.41], [1.443, 10.868, 10.13]], "Zn": [[9.11, 0.772, 2.49], [1.775, 7.307, 2.315], [2.497, 9.714, 0.397], [1.059, 2.555, 2.592], [7.346, 1.689, 9.981], [1.001, 1.728, 5.866], [7.671, 6.2, 4.317]]}}, "run_times": ["r²SCAN response to a field in our DFT code, 4 runs (97 to 99 atoms): 29 to 37 s each on one H100."]}